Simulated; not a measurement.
{"formula": "TiWMn2", "space_group": "P4/mmm", "property": "orbital make-up of the electronic states", "method": {"name": "r²SCAN, with Löwdin's projections of the states", "program": "our DFT code", "known_error": "In our tests on 61 crystals, our DFT code and VASP agreed within 0.05 eV on a centre and 1 point on a share nine times in ten, but another choice of orbitals often changes a share by 10 to 60% of itself, and typically moves a centre by 0.1 eV, or by 0.3 for an early metal's d and 0.7 for a metal's p."}, "notes": ["Our DFT code projects the states on free atoms' orbitals, made orthogonal by Löwdin's method, and our own script averages over energy, so counts and shares are approximate.", "A shell's centre is the mean energy of the middle 80% of its filled states, over all its element's atoms, and its marks are the means around their 10% and 90% points. Its count includes its share of the bonds, so a formally empty shell has one too.", "Energies are from the Fermi level, and states are counted down to −12 eV, or −17 for Ti 3d and W 5d. A shell may have gaps between its marks, so its centre is a mean and needn't be a level. Weight in a distant band can pull a mark far out, and the centre too.", "Densities of states are of both spins, and are converged to about 5%, except beside narrow peaks and in dips. Those at the Fermi level are averaged over about 0.1 eV, so beside a steep edge they take in its tail.", "The rest of the states lies in shells that aren't named, such as most elements' outer s, or in no orbital, as between the atoms. Most metals' empty p shells aren't projected on, so their neighbours' counts and shares take in part of that weight.", "These states are calculated without spin–orbit coupling, which would split W 5d."], "caution": "The crystal's structure or ground state is in some doubt; see the notes after the results.", "structure": {"cell": {"a": 2.968, "c": 5.94}, "sites": [["Ti", "1a", 0, 0, 0], ["W", "1b", 0, 0, 0.5], ["Mn", "2h", 0.5, 0.5, 0.2545]], "relaxed_in": "r²SCAN", "starting_structure": "a calculated one from the Open Quantum Materials Database"}, "values": {"filled_shells": {"Ti 3d": {"electrons_per_atom": 2.9, "centre_eV": -2.09, "lower_mark_eV": -4.0, "upper_mark_eV": -1.0}, "W 5d": {"electrons_per_atom": 4.9, "centre_eV": -3.38, "lower_mark_eV": -5.0, "upper_mark_eV": -1.5}, "Mn 3d": {"electrons_per_atom": 6.0, "centre_eV": -1.97, "lower_mark_eV": -3.9, "upper_mark_eV": -0.8}}, "states_at_the_fermi_level_per_eV_per_atom": 0.24, "mean_states_per_eV_per_atom_in_ranges_from_the_fermi_level": {"−1.5 to 0 eV": 1.11, "−0.3 to 0 eV": 0.19, "0 to 0.3 eV": 0.27, "0 to 1.5 eV": 1.15}, "shares_at_the_fermi_level_percent": {"Mn 3d": 44, "W 5d": 15, "Ti 3d": 14, "the rest": 27}, "states_at_the_fermi_level_per_eV_per_atom_of_its_element": {"Ti 3d": 0.14, "W 5d": 0.14, "Mn 3d": 0.21}}, "ground_state": {"method": "r²SCAN", "program": "our DFT code", "energy_above_hull_meV_per_atom": 35, "magnetic_order": "none"}, "notes_on_the_results": {"notes": ["Within 1.5 eV of the Fermi level the density of states, per eV and atom and averaged over about 0.1 eV, is highest (2.84) at +1.25 eV. Within 1.5 eV of the Fermi level it is lowest (0.17) at −0.15 eV.", "The remaining notes are on the crystal's structure and ground state.", "Another structure of this formula, one from the Materials Project in space group Fm-3m, lies 27 meV per atom below the crystal."]}, "run_times": {"this_property": ["Our DFT code, r²SCAN single point with density of states (4 atoms, 864 k-points, 5,324-point k-mesh for the density of states): 22 s on 4 vCPUs (AMD EPYC)."]}}